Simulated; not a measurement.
{"formula": "Ba3PN", "space_group": "Pmc2_1", "property": "spin–orbit splittings at the band edges", "method": {"name": "r²SCAN with spin–orbit coupling", "program": "dft", "known_error": "In our tests on 11 semiconductors with no atom heavier than tellurium, r²SCAN's split-off energies were typically 5% under the measured ones (in Carrier and Wei, arXiv:cond-mat/0403409), while its gaps are usually too narrow, and its spin splittings have had only one test against measurement (Sakano et al., arXiv:1205.3005)."}, "notes": ["The bands, and so the gap, were made self-consistent with spin–orbit coupling, with no atom moved.", "Coordinates of k are in the reciprocal axes of the conventional cell.", "The remaining notes are on the crystal's structure and ground state.", "The gap in r²SCAN+rVV10 is typically 20 to 30% too narrow, by our tests."], "values": {"r²SCAN_gap_without_the_coupling_eV": 1.14, "r²SCAN_gap_with_the_coupling_eV": 1.1, "valence_top_at": "near k = (0.17, 0.19, 0)", "conduction_bottom_at": "Γ", "valence_spin_splitting_meV": 63, "conduction_spin_splitting_meV": 0, "conduction_spin_splitting_coefficient_α_eV_Å": "under 0.05"}, "structure": {"cell": {"a": 5.179, "b": 7.78, "c": 7.654}, "sites": [["Ba", "2a", 0, 0.0741, 0], ["Ba", "2a", 0, 0.4216, 0.396], ["Ba", "2b", 0.5, 0.2279, 0.6892], ["P", "2b", 0.5, 0.1958, 0.2494], ["N", "2a", 0, 0.2879, 0.7473]], "relaxed_in": "r²SCAN+rVV10", "starting_structure": "a calculated one from the Alexandria database"}, "ground_state": {"method": "r²SCAN+rVV10", "program": "dft", "energy_above_hull_meV_per_atom": 40, "magnetic_order": "none"}, "notes_on_the_results": {"notes": ["Without the coupling, neither edge is a threefold level that lies clear of the other bands, so no split-off energy is given.", "Spins at the valence edge: the band's two branches lie 63 meV apart. The edge is a valley away from the k-points at which time reversal makes them meet, so it has no linear coefficient. Of such points the band comes nearest to the edge at Γ, 62 meV lower, near which its branches part by 2αk, with α of 0.33 eV Å along [0 1 0], 0.21 along [1 0 0], and next to nothing at right angles to both.", "Spins at the conduction edge: the band's two branches lie within 1 meV of each other. Near Γ they have no splitting that is linear in k, or one with a coefficient under 0.05 eV Å.", "The remaining notes are on the crystal's structure and ground state.", "The crystal lies 40 meV per atom above another structure of this formula, one from our own calculations in space group P2_1/c."]}, "run_times": {"this_property": ["r²SCAN single point, 2 runs (10 atoms): 11 s (45 k-points) and 20 s (128 k-points) on 4 vCPUs (AMD EPYC).", "r²SCAN single point with band energies, 2 runs (10 atoms, 45 k-points): 13 s (bands at 14 k-points) and 24 s (bands at 56 k-points) on 4 vCPUs (AMD EPYC).", "r²SCAN+SOC single point with band energies (10 atoms, 45 k-points, with a search for the band edges over many further k-points): 44 s on 16 vCPUs (AMD EPYC).", "Together these used 16 vCPU-minutes."]}}